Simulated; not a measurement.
{"formula": "Rb2NaGaF6", "space_group": "Fm-3m", "property": "spin–orbit splittings at the band edges", "method": {"name": "r²SCAN with spin–orbit coupling", "program": "dft", "known_error": "In our tests on 11 semiconductors with no atom heavier than tellurium, r²SCAN's split-off energies were typically 5% under the measured ones (in Carrier and Wei, arXiv:cond-mat/0403409), while its gaps are usually too narrow, and its spin splittings have had only one test against measurement (Sakano et al., arXiv:1205.3005)."}, "notes": ["The bands, and so the gap, were made self-consistent with spin–orbit coupling, with no atom moved.", "The crystal has an inversion, which with time reversal keeps every level twofold, so no band's spins are split.", "The remaining notes are on the crystal's structure and ground state.", "The gap of a halide in r²SCAN is typically 25 to 35% too narrow, by our tests."], "values": {"r²SCAN_gap_without_the_coupling_eV": 7.27, "r²SCAN_gap_with_the_coupling_eV": 7.26, "valence_top_at": "Γ", "conduction_bottom_at": "Γ", "valence_split_off_energy_eV": 0.032, "valence_spin_splitting_meV": 0, "valence_spin_splitting_coefficient_α_eV_Å": 0, "conduction_spin_splitting_meV": 0, "conduction_spin_splitting_coefficient_α_eV_Å": 0}, "structure": {"cell": {"a": 8.378}, "sites": [["Rb", "8c", 0.25, 0.25, 0.25], ["Na", "4a", 0, 0, 0], ["Ga", "4b", 0.5, 0.5, 0.5], ["F", "24e", 0.2728, 0, 0]], "relaxed_in": "r²SCAN", "starting_structure": "a calculated one from the Materials Project"}, "ground_state": {"method": "r²SCAN", "program": "dft", "energy_above_hull_meV_per_atom": 0, "magnetic_order": "none"}, "notes_on_the_results": {"notes": ["Without the coupling, the valence edge at Γ is a threefold level. With it, the edge there is fourfold, counting spins, and a twofold level lies 32 meV lower, which is the split-off energy.", "Without the coupling, the conduction edge isn't a threefold level that lies clear of the other bands, so it gets no split-off energy."]}, "run_times": {"this_property": ["r²SCAN+SOC single point with band energies (10 atoms, 4×4×4 k-mesh, with a search for the band edges over many further k-points): 3 s on 16 vCPUs (AMD EPYC)."]}}